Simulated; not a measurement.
{"formula": "Li3Cr2NpS6", "space_group": "C2/m", "property": "refractive index and optical absorption", "method": {"name": "r²SCAN by independent particles, moved to HSE06's gap, without excitons, local fields, phonons or spin–orbit coupling", "program": "dft", "known_error": "We have no test on magnets, and in our tests on 54 other crystals with direct gaps over 1.2 eV, it missed the refractive index measured below the gap by 3% on average."}, "notes": ["Spin–orbit coupling, which is left out, splits a partly filled f shell, and may change the gap and this spectrum markedly.", "HSE06 can open a false gap in a magnetic chalcogenide, pnictide or intermetallic compound of V, Cr, Fe, Co or Ni that is really a metal, or make a real gap far too wide: in one of our tests three times the measured one.", "The onsets share the error of HSE06's gap. We have no test on such magnets, and in our tests on four magnetic dioxides of actinides HSE06 missed the measured gap by 0.3 eV on average.", "The remaining notes are on the crystal's structure and ground state.", "A partly filled 5f shell has several states in r²SCAN, and a calculation can end in one that is up to 0.1 eV per atom above the lowest, with another gap and another ranking of the magnetic orders.", "The ground state's moments on neptunium are the spins alone, without the orbital moments that spin–orbit coupling brings. The real moments on neptunium, and their order, may be quite different, or they may vanish.", "r²SCAN puts the filled 5f levels of neptunium too high and the empty ones too low, so the real gap may be much wider than r²SCAN's.", "With spin–orbit coupling a gap in r²SCAN is usually too narrow, so it needn't be nearer the real one than the gap without.", "r²SCAN can choose the wrong magnetic order, or give one to a crystal that really has none."], "caution": "Some of these results are doubtful; see the notes after them.", "structure": {"cell": {"a": 6.321, "b": 10.979, "c": 6.454, "beta": 109.04}, "sites": [["Li", "2a", 0, 0, 0], ["Li", "4g", 0, 0.332, 0], ["Cr", "4h", 0, 0.1671, 0.5], ["Np", "2d", 0, 0.5, 0.5], ["S", "4i", 0.2106, 0, 0.7364], ["S", "8j", 0.2392, 0.1845, 0.267]], "relaxed_in": "r²SCAN", "starting_structure": "a calculated one from the Alexandria database"}, "values": {"refractive_index_at_long_wavelengths": 2.77, "electronic_permittivity": 7.67, "refractive_index_at_589_nm": 2.82, "refractive_index_at_589_nm_by_polarisation": {"at 32° from a": 2.67, "perpendicular to the ab plane": 2.63, "at 32° from b": 3.29}, "birefringence_at_long_wavelengths": 0.451, "birefringence_at_589_nm": 0.662, "abbe_number": null, "onset_of_direct_absorption_at_1_per_μm_eV": 1.65, "onset_above_band_gap_eV": 0.07, "onset_of_direct_absorption_at_10_per_μm_eV": 1.86, "direct_absorption_at_589_nm_per_μm": 25, "efficiency_of_an_ideal_solar_cell_0.5_μm_thick_by_direct_absorption_percent": 28.3}, "ground_state": {"method": "r²SCAN", "program": "dft", "energy_above_hull_meV_per_atom": 52, "magnetic_order": "antiferromagnetic"}, "notes_on_the_results": {"notes": ["Every transition is moved up by 0.97 eV, which makes the least direct gap 1.63 eV, as in HSE06. The band gap in HSE06 is 1.58 eV, and without phonons nothing is absorbed between the two.", "The transition across r²SCAN's least direct gap is weak: its Kane energy 2|p|²/m is 0.03 eV, as a mean over polarisations. The first transition at that point whose mean Kane energy is 1 eV or more lies 2.46 eV higher.", "Some polarisation reaches 1 per μm at 1.64 eV, and at 1.88 eV all of them do, a spread of 0.24 eV. The first polarisation lies at 24° from b and the last perpendicular to the ab plane, 88° apart.", "Up to 9 eV, the mean ε₂, smoothed by 0.1 eV, has peaks of 6.9 at 2.0 eV, 7.6 at 4.3 eV and 8.1 at 5.1 eV.", "Light of 589 nm lies above the direct gap, so the index there is the real part of a complex one, which we haven't tested and which can change fast with the wavelength. The mean index doesn't rise from 656 nm to 486, where it is 3.78 and 2.63, so it has no Abbe number.", "Sunlight (AM1.5G) offers 26.3 mA/cm² above the band gap of 1.58 eV, of which a film 500 nm thick on a mirror, with no reflection at its front, absorbs 24.1 by direct transitions. With only the radiative loss of a perfect absorber with that gap, a film's efficiency would be 28.3%. That is as uncertain as the absorption near the edge.", "The shift exceeds the gap that it corrects, so the strength of the absorption near the edge is uncertain. Where that absorption is strong, the index is uncertain too, even at long wavelengths. In a magnet one shift for all transitions is crude, and those within an ion's own shell, which colour many such crystals, are missing. Its magnetic order, with its orbitals, has less symmetry than the given structure, and so adds to any difference between polarisations. Domains, or warmth, would average that part out. With Np, spin–orbit coupling could lower the edge by anything from almost nothing to about 1.2 eV, and no value from this spectrum is corrected for that. If p, d or f levels of Np form a band edge, spin–orbit coupling mixes them, which can brighten a weak or forbidden transition, though not one that parity forbids, and can shrink the spread between polarisations. r²SCAN misplaces the f levels of Np, so the transitions from or to them are unreliable.", "The remaining notes are on the crystal's structure and ground state.", "In its magnetic order, a distortion strains the crystal by up to 0.3% and shifts atoms by up to 0.03 Å, which is averaged out in the structure that is given."]}, "run_times": {"this_property": ["HSE06 single point with band energies, 2 runs (24 atoms, 24 k-points, bands at 5 k-points, spin-polarised): 4.8 to 12 min each on 32 vCPUs.", "PBEsol+U single point, 2 runs (24 atoms, 8 k-points, spin-polarised): 2.0 to 2.8 min each on 4 vCPUs.", "PBEsol+U search for the lowest filling of the orbitals (24 atoms, 8 k-points, spin-polarised, light settings): 11 min on 4 vCPUs (Intel Xeon).", "r²SCAN single point with independent-particle optics, 2 runs (24 atoms, 108 k-points, spin-polarised): 7.5 min (1 k-point for the optics, 77 empty bands) and 62 min (129 empty bands, k·p interpolation between the k-points) on 16 vCPUs (Intel Xeon).", "Together these used 28 vCPU-hours."]}}